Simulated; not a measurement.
{"material": "P2₁3 CoSi(110) on Pm-3m Ni₃Ge(110)", "family": "joints between two conductors", "design": {"substrate": "Ni3Ge", "film": "CoSi", "fit": 1}, "method": "One abrupt interface between two stoichiometric slabs in vacuum, at 0 K, with the film strained to the substrate. Indices are on the axes of each space group's standard setting. Each crystal was relaxed beforehand in r²SCAN+rVV10 in VASP. The learned potential PET-MAD ranked its faces and endings, and with D3 chose the arrangement, and but for magnetic metals and some other magnets set the film's thinning and inner displacements and each slab's far face, which DFT holds as they are. r²SCAN+rVV10 in our DFT code (PAW, 480 eV, dipole correction) relaxed up to 6 Å on each side of the interface, and the same atoms of each slab alone, for up to three pairs of endings. The values are those of the pair with the highest work of separation less the cost of its two cuts, which is the potential's less what the bare slabs gain in DFT.", "check_against_measurements": {"summary": "The works were compared with published values for 30 pairs. The 6 pairs of solid elements, whose values rest on estimated surface energies, were 0.27 J/m² off (root mean square), but the 24 of a metal on a carbide, nitride or boride, mostly measured as liquid drops and then raised by 28% (the median by which the solid metals' calculated surface energies exceed their liquids' measured surface tensions), were 1.3 J/m² too high on average, and their differences hardly beat predicting none (1.15 against 1.26 J/m²). The work functions of 41 faces, nearly all of elements, were 0.31 eV off, and 0.11 eV too low on average. Works between other compounds, and the distance, are unchecked. About a fifth of the library was added after this comparison: most of its magnets, ordered alloys and semimetals, every crystal of over 24 atoms, and those with Pr, Nd or a noble gas.", "properties": {"work of separation": {"bar": "missed, with an error in a change of 1.18 J/m², against a bar of 0.45 and 1.44 for predicting no change", "least_change_taken_as_resolved": "1.45 J/m²"}, "contact potential": {"bar": "missed, with an error in a change of 0.41 eV, against a bar of 0.30 and 0.82 for predicting no change", "least_change_taken_as_resolved": "0.45 eV"}}}, "warnings": ["Nothing tests how far the two crystals would react in time, or whether this interface could be grown. Other faces, endings or oxygen contents can give very different values."], "caution": "Some of these results are doubtful; see the notes after them.", "substrate": {"formula": "Ni3Ge", "space_group": "Pm-3m", "lattice_lengths_A": [3.523, 3.523, 3.523], "face": "(110)", "cells_in_the_ending": 1, "outer_planes_before_relaxing": "Ni₂, NiGe at 1.2 Å, Ni₂ at 2.5 Å", "on_the_relaxed_bare_face": "each element's outermost atom lies at a depth of 0.0 Å for Ni and 1.0 Å for Ge", "bare_work_function_eV": 4.4}, "film": {"formula": "CoSi", "space_group": "P2_13", "lattice_lengths_A": [4.376, 4.376, 4.376], "face": "(110)", "cells_in_the_ending": 1, "outer_planes_before_relaxing": "Si, CoSi at 0.6 Å, Co₂ at 1.4 Å, CoSi at 2.1 Å", "on_the_relaxed_bare_face": "each element's outermost atom lies at a depth of 0.0 Å for Si and 0.6 Å for Co", "note": "The lattice lengths are the unstrained crystal's, and the bare levels the strained film's.", "bare_work_function_eV": 5.06}, "fit": "2 cells of CoSi(110) on 3 of Ni₃Ge(110), with [1-10] along [1-11], in 52.7 Å² and 124 atoms; the film is strained by −1.4% and −1.4% in the plane and +1.3% along its normal", "values": {"work_of_separation_J_per_m2": 4.39, "shortest_distance_across_A": 2.22, "contact_potential_eV": 0.66}, "standard_errors": {}, "definitions": {"work_of_separation_J_per_m2": "The energy to part the interface into two relaxed slabs, with the film still strained.", "shortest_distance_across_A": "The shortest distance between an atom of the substrate and one of the film.", "contact_potential_eV": "The film's work function less the substrate's, on the bare faces that join."}, "search": ["the learned potential PET-MAD, with D3's dispersion, relaxed 32 placings of 2 pairs of endings, and has a work of separation of 4.73 J/m² for this one", "Ni₃Ge ends, before relaxing and in one cell of its face, in Ni₂, NiGe at 1.2 Å, Ni₂ at 2.5 Å", "CoSi ends, before relaxing and in one cell of its face, in Si, CoSi at 0.6 Å, Co₂ at 1.4 Å, CoSi at 2.1 Å", "CoSi is chiral, and the search may have laid it in either hand"], "other_endings": ["in the same DFT with Ni₃Ge ending in NiGe, Ni₂ at 1.2 Å, NiGe at 2.5 Å, which ranks 1.45 J/m² behind: contact potential +0.37 eV and work of separation 2.94 J/m², with a bare work function of 4.69 eV for Ni₃Ge and Si–Ni nearest across (its joined cell's furthest atom, of Si, moved 0.45 Å)"], "bonding": "shortest distance across 2.22 Å (Si–Ni, the film's atom first); contacts within 1.17 times their covalent radii and 0.7 Å of both atoms' shortest: Si–Ni 34.2 per nm² at 2.22–2.62 Å, Co–Ni 28.5 per nm² at 2.37–2.89 Å, Si–Ge 1.9 per nm² at 2.46 Å, Co–Ge 1.9 per nm² at 2.65 Å", "structure": {"cell_A": [[3.523, 4.982, 0.0], [-7.046, 4.982, 0.0], [0.0, 0.0, 38.4]], "symbols": "Ni Ge Ni Ni Ni Ge Ni Ni Ni Ge Ni Ni Ni Ge Ni Ni Ni Ge Ni Ni Ni Ge Ni Ni Ni Ge Ni Ni Ni Ge Ni Ni Ni Ge Ni Ni Ni Ge Ni Ni Ni Ge Ni Ni Ni Ge Ni Ni Ni Ge Ni Ni Ni Ge Ni Ni Ni Ge Ni Ni Si Co Si Co Co Co Si Si Si Co Si Co Co Co Si Si Si Co Si Co Co Co Si Si Si Co Si Co Co Co Si Si Si Co Si Co Co Co Si Si Si Co Si Co Co Co Si Si Si Co Si Co Co Co Si Si Si Co Si Co Co Co Si Si", "substrate_atoms": 60, "positions_from_the_learned_potential_A": [[-3.52, 4.99, 7.19], [-3.52, 7.48, 7.17], [-1.76, 8.71, 8.29], [-1.76, 6.24, 8.29], [-3.52, 7.48, 9.6], [-3.52, 4.98, 9.59], [-1.76, 6.23, 10.81], [-5.28, 3.74, 10.81], [-3.52, 4.98, 12.06], [-3.52, 7.47, 12.06], [-5.27, 3.74, 13.31], [-1.75, 6.23, 13.29], [-3.52, 7.47, 14.48], [-3.52, 4.97, 14.54], [-1.76, 6.23, 15.78], [-5.27, 3.73, 15.82], [-3.51, 4.99, 17.05], [-3.54, 7.45, 16.82], [-5.22, 3.83, 18.4], [-1.85, 6.27, 18.33], [0.0, 0.0, 7.19], [0.0, 2.49, 7.17], [1.76, 3.73, 8.29], [-5.28, 6.24, 8.29], [0.0, 2.49, 9.6], [-7.05, 4.98, 9.59], [-5.28, 6.23, 10.81], [1.76, 3.74, 10.81], [0.0, 0.0, 12.06], [0.0, 2.49, 12.06], [1.76, 3.74, 13.29], [-5.29, 6.22, 13.29], [-0.0, 2.5, 14.52], [3.52, 4.98, 14.56], [-5.31, 6.2, 15.76], [1.76, 3.74, 15.79], [-3.52, 9.92, 17.12], [0.02, 2.5, 16.96], [1.67, 3.77, 18.34], [-5.28, 6.28, 18.24], [0.0, 4.99, 7.19], [-3.52, 2.49, 7.17], [-1.76, 3.73, 8.29], [-1.76, 1.26, 8.29], [-3.52, 2.49, 9.6], [0.0, 4.98, 9.59], [1.76, 6.23, 10.81], [-1.76, 3.74, 10.81], [0.0, 4.98, 12.06], [0.0, 7.47, 12.06], [-1.77, 3.73, 13.29], [-1.76, 1.25, 13.31], [0.0, 7.47, 14.57], [0.0, 4.99, 14.51], [-1.74, 1.25, 15.81], [-1.77, 3.74, 15.78], [-0.01, 5.03, 16.95], [-3.53, 2.5, 17.13], [-1.71, 3.76, 18.24], [-1.65, 1.3, 18.37], [2.13, 3.22, 31.23], [-3.47, 6.53, 30.65], [-5.57, 5.73, 30.69], [-0.52, 1.59, 30.0], [-3.25, 9.01, 29.82], [1.7, 2.6, 29.08], [1.71, 4.88, 29.3], [-3.92, 5.79, 28.56], [0.47, 0.77, 28.2], [-5.22, 4.03, 27.59], [-3.8, 8.28, 27.62], [1.19, 4.04, 26.94], [-4.99, 6.52, 26.69], [-0.07, 0.1, 26.05], [-0.07, 2.35, 26.05], [-2.17, 8.27, 25.47], [2.23, 3.29, 25.08], [-3.45, 6.52, 24.49], [-5.57, 5.78, 24.49], [-0.59, 1.54, 23.84], [-3.23, 9.03, 23.61], [1.68, 2.59, 22.98], [1.67, 4.86, 22.92], [-3.92, 5.75, 22.34], [0.45, 0.79, 21.92], [-5.19, 4.05, 21.3], [-3.82, 8.32, 21.48], [1.15, 4.03, 20.79], [-4.98, 6.55, 20.58], [-0.03, 0.03, 19.82], [-0.07, 2.36, 19.7], [-3.49, 7.75, 19.23], [-1.39, 5.71, 31.23], [0.05, 4.04, 30.65], [-2.04, 3.24, 30.69], [-4.05, 4.08, 30.0], [0.28, 6.52, 29.82], [-1.82, 5.09, 29.08], [-1.81, 7.37, 29.3], [-0.4, 3.3, 28.56], [-3.06, 3.27, 28.2], [-1.69, 1.54, 27.59], [-0.28, 5.78, 27.62], [-2.33, 6.53, 26.94], [-1.47, 4.03, 26.69], [-3.59, 2.59, 26.05], [-3.59, 4.84, 26.05], [1.36, 5.78, 25.47], [-1.29, 5.78, 25.08], [0.07, 4.03, 24.5], [-2.05, 3.29, 24.49], [-4.11, 4.03, 23.83], [0.29, 6.54, 23.6], [-1.84, 5.08, 22.97], [-1.85, 7.35, 22.91], [-0.4, 3.27, 22.36], [-3.09, 3.29, 21.9], [-1.68, 1.56, 21.34], [-0.3, 5.83, 21.44], [-2.37, 6.53, 20.79], [-1.46, 4.05, 20.58], [-3.52, 2.52, 19.76], [-3.56, 4.91, 19.55], [0.04, 5.2, 19.17]], "relaxed_positions_A": [[-3.52, 4.99, 7.19], [-3.52, 7.48, 7.17], [-1.76, 8.71, 8.29], [-1.76, 6.24, 8.29], [-3.52, 7.48, 9.6], [-3.52, 4.98, 9.59], [-1.76, 6.23, 10.81], [-5.28, 3.74, 10.81], [-3.52, 4.98, 12.06], [-3.52, 7.47, 12.06], [-5.27, 3.74, 13.32], [-1.76, 6.23, 13.3], [-3.52, 7.48, 14.49], [-3.52, 4.98, 14.55], [-1.76, 6.24, 15.8], [-5.27, 3.74, 15.84], [-3.52, 5.0, 17.08], [-3.55, 7.45, 16.82], [-5.22, 3.84, 18.43], [-1.83, 6.28, 18.34], [0.0, 0.0, 7.19], [0.0, 2.49, 7.17], [1.76, 3.73, 8.29], [-5.28, 6.24, 8.29], [0.0, 2.49, 9.6], [-7.05, 4.98, 9.59], [-5.28, 6.23, 10.81], [1.76, 3.74, 10.81], [0.0, 0.0, 12.06], [0.0, 2.49, 12.06], [1.76, 3.75, 13.3], [-5.29, 6.22, 13.3], [-0.01, 2.5, 14.52], [3.51, 4.98, 14.56], [-5.32, 6.21, 15.77], [1.75, 3.75, 15.79], [-3.51, 9.93, 17.13], [0.02, 2.51, 16.97], [1.7, 3.78, 18.35], [-5.29, 6.29, 18.26], [0.0, 4.99, 7.19], [-3.52, 2.49, 7.17], [-1.76, 3.73, 8.29], [-1.76, 1.26, 8.29], [-3.52, 2.49, 9.6], [0.0, 4.98, 9.59], [1.76, 6.23, 10.81], [-1.76, 3.74, 10.81], [0.0, 4.98, 12.06], [0.0, 7.47, 12.06], [-1.78, 3.74, 13.3], [-1.76, 1.25, 13.32], [0.0, 7.47, 14.58], [-0.0, 4.99, 14.51], [-1.72, 1.26, 15.85], [-1.77, 3.74, 15.79], [-0.0, 5.04, 16.98], [-3.52, 2.52, 17.14], [-1.72, 3.77, 18.26], [-1.65, 1.3, 18.41], [2.13, 3.21, 31.29], [-3.48, 6.52, 30.7], [-5.57, 5.72, 30.75], [-0.52, 1.58, 30.06], [-3.25, 9.0, 29.88], [1.7, 2.59, 29.14], [1.71, 4.87, 29.36], [-3.92, 5.78, 28.62], [0.46, 0.76, 28.25], [-5.22, 4.02, 27.64], [-3.81, 8.26, 27.67], [1.19, 4.03, 26.99], [-4.99, 6.51, 26.74], [-0.07, 0.09, 26.1], [-0.07, 2.34, 26.1], [-2.17, 8.26, 25.53], [2.23, 3.28, 25.13], [-3.44, 6.51, 24.53], [-5.57, 5.76, 24.54], [-0.59, 1.53, 23.88], [-3.23, 9.01, 23.64], [1.68, 2.57, 23.0], [1.67, 4.85, 22.96], [-3.92, 5.74, 22.38], [0.45, 0.77, 21.97], [-5.18, 4.03, 21.27], [-3.82, 8.31, 21.53], [1.16, 4.03, 20.81], [-4.98, 6.54, 20.6], [-0.03, 0.03, 19.86], [-0.05, 2.37, 19.71], [-3.48, 7.75, 19.26], [-1.39, 5.7, 31.29], [0.05, 4.03, 30.7], [-2.05, 3.23, 30.75], [-4.05, 4.07, 30.06], [0.27, 6.5, 29.88], [-1.83, 5.08, 29.14], [-1.82, 7.36, 29.36], [-0.4, 3.28, 28.62], [-3.06, 3.25, 28.25], [-1.7, 1.52, 27.64], [-0.28, 5.77, 27.67], [-2.34, 6.52, 26.99], [-1.47, 4.02, 26.74], [-3.59, 2.58, 26.1], [-3.59, 4.83, 26.1], [1.35, 5.77, 25.53], [-1.29, 5.77, 25.13], [0.07, 4.02, 24.53], [-2.06, 3.27, 24.53], [-4.11, 4.02, 23.87], [0.29, 6.52, 23.63], [-1.84, 5.06, 22.99], [-1.84, 7.34, 22.95], [-0.4, 3.25, 22.39], [-3.09, 3.27, 21.95], [-1.68, 1.53, 21.29], [-0.3, 5.81, 21.49], [-2.36, 6.52, 20.8], [-1.46, 4.03, 20.6], [-3.53, 2.52, 19.79], [-3.54, 4.92, 19.56], [0.04, 5.2, 19.2]], "largest_force_eV_per_A": 0.012}, "notes_on_the_results": {"warnings": ["The joined cell has rearranged, moving an atom of Si in CoSi by 1.4 Å, and another search could end elsewhere."]}, "run_times": ["structure search with the learned potential PET-MAD and D3 (124 atoms): 239 s on 16 vCPUs (AMD EPYC).", "r²SCAN+rVV10 relaxation of a slab in our DFT code, 5 runs (60 to 124 atoms): 27 to 584 s each on 16 vCPUs (AMD EPYC).", "r²SCAN+rVV10 single point of a slab in our DFT code, 5 runs (60 to 124 atoms): 46 to 413 s each on 16 vCPUs (AMD EPYC)."]}